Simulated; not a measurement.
{"formula": "C12H16Br2N2Na2O7S2", "space_group": "C2", "property": "band gap under pressure", "method": {"name": "r²SCAN+rVV10, from cells of slightly less and more volume with the shape and atoms relaxed, at 0 K", "program": "dft", "known_error": "In our tests of r²SCAN on nine mostly stiff crystals without moments, the gap's dE/d ln V was on average 1.0 eV from the measured one and its dE/dP 7 meV per GPa, though a soft crystal's error per GPa can be many times that."}, "notes": ["Its molecules, chains or layers are only weakly bound to one another, so the modulus, and any slope per GPa, is rough.", "The remaining notes are on the crystal's structure and ground state.", "The gap in r²SCAN+rVV10 is typically 20 to 30% too narrow, by our tests."], "caution": "Some of these results are doubtful; see the notes after them.", "values": {"gap_slope_with_pressure_meV_per_GPa": -106, "gap_slope_with_log_volume_eV": 1.19, "least_direct_gap_slope_with_log_volume_eV": 0.97, "hydrostatic_bulk_modulus_GPa": 11.2}, "structure": {"cell": {"a": 10.14, "b": 6.647, "c": 14.573, "beta": 106.31}, "sites": [["Na", "4c", 0.1326, 0.0007, 0.9574], ["C", "4c", 0.0638, 0.1669, 0.3117], ["C", "4c", 0.0651, 0.073, 0.3969], ["C", "4c", 0.1849, 0.1796, 0.2848], ["C", "4c", 0.1932, 0.5042, 0.5734], ["C", "4c", 0.1926, 0.6, 0.6583], ["C", "4c", 0.1867, -0.0088, 0.4545], ["O", "2a", 0, 0.7383, 0], ["O", "4c", 0.0951, 0.1418, 0.1002], ["O", "4c", 0.1907, 0.334, 0.9203], ["O", "4c", 0.1851, 0.8179, 0.8322], ["N", "4c", 0.0789, 0.4768, 0.1583], ["H", "4c", 0.0337, 0.6457, 0.054], ["H", "4c", 0.0311, 0.227, 0.7344], ["H", "4c", -0.0299, 0.0618, 0.4167], ["H", "4c", 0.0998, 0.4382, 0.5284], ["H", "4c", 0.0994, 0.6127, 0.6806], ["H", "4c", 0.103, 0.4017, 0.8897], ["H", "4c", 0.1889, 0.9157, 0.5208], ["H", "4c", 0.2431, 0.3435, 0.8743], ["S", "4c", 0.1746, 0.2839, 0.1709], ["Br", "4c", 0.1598, 0.6704, 0.2537]], "relaxed_in": "r²SCAN+rVV10", "starting_structure": "a measured one from the Crystallography Open Database"}, "ground_state": {"method": "r²SCAN+rVV10", "program": "dft", "energy_above_hull_meV_per_atom": 292, "band_gap_eV": 3.51, "magnetic_order": "none"}, "notes_on_the_results": {"notes": ["With 2% less and more volume (steps of 0.02 in ln V), and the shape and atoms relaxed, the pressure changes by +0.25 and −0.20 GPa, which is a bulk modulus of 11.2 GPa. Each 1% of volume changes a by 0.25%, b by 0.15% and c by 0.40%, and the angles too.", "The r²SCAN+rVV10 gap changes by −27 meV when squeezed and by +21 meV when stretched, so dE/d ln V is 1.19 eV and dE/dP is −105.6 meV per GPa.", "The least direct gap changes by −22 meV when squeezed and by +17 meV when stretched, so its dE/d ln V is 0.97 eV and its dE/dP is −86.6 meV per GPa.", "A slope of under 1 eV in the volume is within the method's error, so even its sign is unsure.", "The remaining notes are on the crystal's structure and ground state.", "Its volume ends 8% smaller than in the measured structure from which it began. The calculation leaves out thermal and zero-point expansion."]}, "run_times": {"this_property": ["r²SCAN+rVV10 relaxation in a fixed cell, 9 runs (43 atoms, 100 k-points): from 31 s (1 step) to 89 s (8 steps) on 16 vCPUs (AMD EPYC), summing to 9.1 min.", "r²SCAN+rVV10 single point with band energies, 3 runs (43 atoms, 24 k-points): from 19 s (bands at 39 k-points) to 37 s (bands at 41 k-points) on 16 vCPUs, summing to 79 s.", "Together these used 2.8 vCPU-hours."]}}